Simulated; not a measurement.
{"what": "The passage of one Sb atom through monolayer 1H-WSe₂ with two Se vacancies, one in each face and as close as they can be.", "series": ["Metals through monolayer 1H-WSe₂ with two Se vacancies, one in each face and as close as they can be (the metal changes)", "Sb through openings in monolayer 1H-WSe₂ (the opening changes)", "Sb through sheets with two chalcogen vacancies, one in each face and as close as they can be (the sheet changes)"], "method": "Plane-wave PAW DFT in our DFT code, with a smooth cutoff about 450 eV, Gaussian smearing of 0.01 eV, a dipole correction and a search for lower electronic states at each minimum and top. Structures, and every value that names no other method, are from r²SCAN+rVV10 on Γ alone, at its own lattice constant. The values of HSE06+rVV10, rev-vdW-DF2, RPBE are single points at those structures, and not their own minima or saddles. HSE06's rVV10 has our DFT code's own fitted damping. RPBE has no dispersion. Each value under energies includes the change that r²SCAN+rVV10 gave on a Γ-centred 3×3 k-mesh. The periodic cell is neutral, with one guest, and the sheet free-standing, with no substrate, metal film or field. Energies are static, with no zero-point or thermal terms, and with collinear spin and no spin–orbit coupling.", "search": "The learned potential PET-MAD-S 1.6 proposed the structures: it dropped the atom on up to ten spots of each face (or of one, where they're alike) and put it at 16 random places in the sheet, all within 2.5 Å of the defect's middle, and relaxed 10 ways through, of which 2 had their minima relaxed in DFT. The minima and tops given here were then relaxed in r²SCAN+rVV10, with every atom free and the cell fixed, the tops by a climbing elastic band. The atom was also dropped into the widest channel in r²SCAN+rVV10 itself. The path is the lowest over all those hops, which may be joined through copies by symmetry. Hops that looked far lower than the highest weren't climbed. No path was tried on which the atom stays behind in place of one of the sheet's, so a lower route may exist.", "lab_check": "The barriers are unchecked, as we found no measured one for a metal's passage through a known opening. Against related measurements, mostly on supported sheets or bulk crystals, r²SCAN+rVV10 missed two of our marks. Taking a top under the free atom's energy plus 0.3 eV as passable, it gave 4 of 5 reported outcomes (3 of them inferred with DFT's help), but not the only one that was blocked, Au at bilayer silica. For K on graphene it gave a binding 46% (0.46 eV) stronger, and a height just over 7% lower, than those on graphite, against marks of 25% and 7%. It met our marks on 6 bond lengths in graphene's holes (1.2% off on average; 4 are EXAFS fits of N-doped carbon powders) and on adatoms' sites and magnetism (5 of 6 right, but not Co's site).", "known_errors": "The search can miss a lower path or minimum. A second one, with other random starts and twice the effort, moved 5 of 58 random cases' barriers by over 0.1 eV: one down by 0.4 eV (53%), and four up by 8 to 14%. Another learned potential led DFT to a barrier over 0.1 eV lower in 2 of 27 (by 4 to 5%), and to such a deeper minimum in 1 of 28 (by 7% of its binding). Cells about twice as large moved 10 barriers by 0.05 eV on average (1.5% of their mean, but 45% of the smallest), and their binding energies by up to 7%, though the cases that depend most on the k-mesh weren't among them. In 4 cases VASP, on the same structures, differed by up to 0.02 eV in the barrier (at most 8%) and up to 0.13 eV in the binding energy (29% of that one).", "definitions": "A minimum counts if the guest has pulled none of the sheet's atoms from its place and lies within 3.3 Å of the defect's axis, or else only where no other was found. A landing is the lowest such one that an atom dropped from that side relaxed into, which can lie within the sheet, or at which the proposed paths stopped at over 2.2 Å from the middle on that side, if the way from there has the same top. A barrier is the path's top over that landing, so it leaves out the energy to get away again afterwards. The binding energy is the free atom's and the empty sheet's, less that of the deepest minimum that counts, which needn't lie on the path. A height is over the sheet's middle plane, as that lies about the atom. The solid metal is rhombohedral Sb.", "empty_sheet": {"cell": "W27Se52", "unstrained_lattice_constant_A": 3.299, "faces_are_alike": true, "widest_straight_channel_radius_to_the_nuclei_A": 1.79, "cell_moment_muB": {"r²SCAN+rVV10": 0.0, "HSE06+rVV10": 0.0, "rev-vdW-DF2": 0.0, "RPBE": 0.0}, "highest_filled_and_lowest_empty_level_from_the_upper_vacuum_eV": {"r²SCAN+rVV10": [-5.39, -4.09], "HSE06+rVV10": [-5.62, -3.93]}, "about": "This is the lowest form that was found from starts near the plain cut. One whose atoms have hopped to other sites could be lower.", "largest_move_as_the_opening_relaxed_A": 0.29}, "free_atom_moment_muB": {"r²SCAN+rVV10": 3.0, "HSE06+rVV10": 3.0, "rev-vdW-DF2": 3.0, "RPBE": 3.0}, "energies": {"barrier_from_above_eV": {"r²SCAN+rVV10": 2.57, "HSE06+rVV10": 2.45, "rev-vdW-DF2": 2.68, "RPBE": 2.84}, "binding_energy_eV": {"r²SCAN+rVV10": 2.75, "HSE06+rVV10": 3.18, "rev-vdW-DF2": 2.84, "RPBE": 1.89}, "top_over_the_free_atom_eV": {"r²SCAN+rVV10": -0.18, "HSE06+rVV10": -0.73, "rev-vdW-DF2": -0.16, "RPBE": 0.95}, "deepest_minimum_over_the_solid_metal_eV": {"r²SCAN+rVV10": 0.04}, "top_over_the_solid_metal_eV": {"r²SCAN+rVV10": 2.61}, "deepest_minimum_over_an_adatom_on_the_perfect_sheet_eV": {"r²SCAN+rVV10": -2.5, "HSE06+rVV10": -2.87, "rev-vdW-DF2": -2.54, "RPBE": -1.97}, "top_over_an_adatom_on_the_perfect_sheet_eV": {"r²SCAN+rVV10": 0.07, "HSE06+rVV10": -0.42, "rev-vdW-DF2": 0.14, "RPBE": 0.87}}, "agreement": {"barrier_from_above": "The 4 functionals span 0.39 eV (15% of r²SCAN+rVV10's value), and agree on the sign.", "binding_energy": "The 4 functionals span 1.29 eV (47% of r²SCAN+rVV10's value), and agree on the sign.", "top_over_the_free_atom": "The 4 functionals span 1.68 eV (933% of r²SCAN+rVV10's value), and differ in sign."}, "rates": {"about": "log₁₀ of the passages a second of an atom at the upper landing, by Arrhenius's law with an assumed, and not calculated, attempt frequency of 10¹³ per second. It leaves out getting away on the far side, and the atom's leaving by easier ways.", "at_100_C": {"r²SCAN+rVV10": -21.7, "HSE06+rVV10": -20.1, "rev-vdW-DF2": -23.2, "RPBE": -25.4, "spread_in_decades": 5.3}, "at_400_C": {"r²SCAN+rVV10": -6.2, "HSE06+rVV10": -5.3, "rev-vdW-DF2": -7.1, "RPBE": -8.3, "spread_in_decades": 2.9}}, "landing_from_above": {"height_A": 2.2, "nearest_neighbours_A": {"W": [2.76, 2.77, 2.77]}, "guest_hirshfeld_moment_muB": 0.23, "guest_bader_charge_e": 0.04, "largest_move_of_a_sheet_atom_A": 0.19, "cell_moment_muB": {"r²SCAN+rVV10": 1.0, "HSE06+rVV10": 1.0, "rev-vdW-DF2": 1.0, "RPBE": 1.0}, "highest_filled_and_lowest_empty_level_from_the_upper_vacuum_eV": {"r²SCAN+rVV10": [-5.21, -4.92], "HSE06+rVV10": [-5.43, -4.87]}}, "top_of_the_path": {"height_A": 1.27, "nearest_neighbours_A": {"W": [2.6, 2.6, 2.67]}, "guest_hirshfeld_moment_muB": 0.01, "guest_bader_charge_e": -0.21, "sheet_bonds_opened": ["W–W from 2.80 to 4.26 Å", "W–W from 2.80 to 4.26 Å", "W–W from 2.81 to 3.60 Å"], "largest_move_of_a_sheet_atom_A": 1.22, "cell_moment_muB": {"r²SCAN+rVV10": 1.0, "HSE06+rVV10": 1.0, "rev-vdW-DF2": 1.0, "RPBE": 1.0}, "highest_filled_and_lowest_empty_level_from_the_upper_vacuum_eV": {"r²SCAN+rVV10": [-4.77, -4.45], "HSE06+rVV10": [-5.03, -4.38]}, "energy_of_bending_the_sheet_alone_eV": 5.21}, "path": {"about": "From above to below, in r²SCAN+rVV10, without the finer mesh. Energies count from the landing from above, and the images' include the smearing's entropy.", "steps": [{"minimum_eV": 0.0, "height_A": 2.2, "nearest_neighbours_A": {"W": [2.76, 2.77, 2.77]}}, {"hop": "climbed", "top_eV": 2.54, "images_height_A": [2.2, 1.69, 1.27, 0.77, 0.26, -0.28], "images_eV": [0.0, 0.9, 2.54, 2.32, 2.17, 2.17], "images_cell_moment_muB": [1.0, 1.0, 1.0, 1.0, 1.0, 1.0]}, {"minimum_eV": 2.17, "height_A": -0.28, "nearest_neighbours_A": {"W": [2.55, 2.55, 2.66]}}, {"hop": "climbed", "top_eV": 2.54, "images_height_A": [-0.28, -0.81, -1.27, -1.56, -1.92, -2.2], "images_eV": [2.17, 2.33, 2.54, 1.41, 0.47, 0.0], "images_cell_moment_muB": [1.0, 1.0, 1.0, 1.0, 1.0, 1.0]}, {"minimum_eV": 0.0, "height_A": -2.2, "nearest_neighbours_A": {"W": [2.76, 2.77, 2.77]}}], "crosses_this_far_from_the_axis_A": 0.6, "higher_paths_tops_eV": [3.08]}, "structures": {"about": "Cartesian positions in Å, from r²SCAN+rVV10, of the guest and of 24 of the sheet's atoms about its way.", "cell": [[14.846, 8.572, 0.0], [-14.846, 8.572, 0.0], [0.0, 0.0, 17.0]], "empty": ["W 3.25 -1.87 0.00", "W 1.40 0.81 0.00", "Se 3.16 0.02 1.65", "Se 3.16 0.02 -1.65", "W 4.89 0.95 0.00", "W -1.40 0.81 0.00", "W -3.27 3.76 0.00", "Se -1.59 2.73 1.65", "Se -1.59 2.73 -1.65", "W 0.00 3.75 0.00", "Se 1.59 2.73 1.65", "Se 1.59 2.73 -1.65", "W 3.27 3.76 0.00", "W -1.62 -4.71 0.00", "W -3.25 -1.87 0.00", "Se -1.56 -2.74 1.65", "Se -1.56 -2.74 -1.65", "W 1.62 -4.71 0.00", "W 0.00 -1.62 0.00", "Se 1.56 -2.74 1.65", "Se 1.56 -2.74 -1.65", "W -4.89 0.95 0.00", "Se -3.16 0.02 1.65", "Se -3.16 0.02 -1.65"], "landing_from_above": ["Sb 0.02 -0.01 2.26", "W 3.26 -1.88 0.05", "W 1.51 0.91 0.12", "Se 3.28 0.03 1.71", "Se 3.17 0.01 -1.60", "W 4.92 0.96 0.00", "W -1.45 0.82 0.08", "W -3.28 3.78 -0.01", "Se -1.63 2.80 1.68", "Se -1.57 2.73 -1.61", "W 0.02 3.78 0.04", "Se 1.67 2.85 1.71", "Se 1.61 2.76 -1.61", "W 3.30 3.80 -0.01", "W -1.64 -4.75 -0.01", "W -3.27 -1.90 0.03", "Se -1.64 -2.87 1.70", "Se -1.59 -2.77 -1.62", "W 1.63 -4.73 0.00", "W -0.05 -1.74 0.11", "Se 1.60 -2.84 1.70", "Se 1.57 -2.73 -1.60", "W -4.92 0.94 -0.01", "Se -3.26 0.01 1.68", "Se -3.17 0.00 -1.62"], "top_of_the_path": ["Sb 0.26 0.15 1.38", "W 3.31 -1.98 0.07", "W 2.40 1.39 0.38", "Se 3.56 -0.22 1.89", "Se 3.25 -0.04 -1.55", "W 5.06 0.75 0.04", "W -1.83 1.02 0.09", "W -3.31 3.83 -0.03", "Se -1.73 2.93 1.72", "Se -1.62 2.81 -1.64", "W -0.06 3.86 0.07", "Se 1.59 3.19 1.89", "Se 1.59 2.84 -1.55", "W 3.18 4.01 0.04", "W -1.70 -4.75 -0.02", "W -3.27 -1.89 0.03", "Se -1.68 -2.92 1.74", "Se -1.65 -2.82 -1.67", "W 1.66 -4.78 -0.03", "W -0.03 -2.09 0.09", "Se 1.67 -2.96 1.72", "Se 1.63 -2.81 -1.64", "W -4.97 0.91 -0.02", "Se -3.36 0.01 1.74", "Se -3.27 -0.02 -1.67"]}, "run_times": ["relaxation with r²SCAN+rVV10 in our DFT code (3 atoms): 8 s on 8 vCPUs (AMD EPYC).", "starting structures, relaxed by the learned potential PET-MAD-S 1.6 (79 atoms): 44 s on 4 vCPUs (AMD EPYC).", "r²SCAN+rVV10 relaxations in our DFT code, with searches for lower electronic states, 18 runs (79 to 80 atoms): 139 to 1,037 s each on 16 vCPUs (AMD EPYC, Intel Xeon).", "a search for resting places and paths, by the learned potential PET-MAD-S 1.6 (80 atoms): 1,016 s on 8 vCPUs (AMD EPYC).", "r²SCAN+rVV10 climbing elastic band in our DFT code, with a search for lower electronic states at its top, 3 runs (80 atoms): 1,284 to 2,130 s each on 16 vCPUs (AMD EPYC).", "single points in our DFT code, with searches for lower electronic states, by r²SCAN+rVV10, rev-vdW-DF2, RPBE, 4 runs (1 to 80 atoms): 48 to 1,090 s each on 16 vCPUs (AMD EPYC, Intel Xeon).", "HSE06+rVV10 single point in our DFT code, started from r²SCAN+rVV10's, with searches for lower electronic states, 4 runs (1 to 80 atoms): 15 to 49 s each on one H200.", "single points in our DFT code, with searches for lower electronic states, by r²SCAN+rVV10 (79 atoms): 507 s on 16 vCPUs (AMD EPYC).", "r²SCAN+rVV10 relaxation of the solid metal in our DFT code (2 atoms): 16 s on 8 vCPUs (AMD EPYC)."]}